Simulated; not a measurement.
{"step": "AlH(CH3)Cl* → AlH(CH3)* + Cl*", "face": "Ni₂Al₃(10-11)", "about": "Part of a network of reactions for the thermal atomic layer deposition of Ni2Al3 on itself. The slab was cut from the crystal at rev-vdW-DF2's lattice (a = 4.023, c = 4.895 Å), and is 8.5 Å thick, with its lowest 56% of atoms held and Al outermost. In rev-vdW-DF2 it had the lowest surface energy of 27 endings of 9 low-index faces that aren't polar, each in its smallest cell, at chemical potentials midway between those of the film's equilibria with its two neighbouring solids. In rev-vdW-DF2's tests of this slab with Cl, CO and an adatom, a finer k-mesh than the energies' moved an energy of adsorption by up to 0.01 eV (0.9%), a wider cell (where the site was the same) by 0.01 eV (0.9%), and more held layers by 0.04 eV (2.9%), where the percentages are of those energies' mean size.", "method": "Plane-wave PAW DFT in our DFT code. rev-vdW-DF2 made the structures and vibrations, from starts that learned potentials proposed, and r²SCAN+rVV10, optB88-vdW and RPBE are single points on those structures. optB88-vdW is close kin to rev-vdW-DF2, so their agreement shows little, and RPBE has no dispersion, so it binds large fragments too weakly. A star marks what is adsorbed. Each fragment is alone in its cell on a clean face, where a film that grows is crowded and rough. Energies are electronic, with no zero-point energy unless they say so. The slab is Al60Ni30, with its lowest 50 atoms held, in a cell of 1.21 nm² by 27.5 Å, with a dipole correction. Its k-mesh is 2×2 shifted for structures and 3×3 for energies, which are extrapolated from a Gaussian smearing of 0.2 eV. Each energy had a search for lower electronic states. rev-vdW-DF2's also tested for a magnet, and the other methods have spin only where it found one. Wavenumbers are with the slab held still, so by the reduced mass the stretch of a bond to one of its atoms is too low, by up to about half where that atom is much the lighter. Reactants and products are each at their lowest found, and apart, from runs that aren't among those timed here. Free molecules and solids were relaxed in rev-vdW-DF2 too, in cells and meshes of their own, and each method has one cutoff for them and the slab. Atoms count as bonded within 1.22 times the sum of their covalent radii plus 0.1 Å, and hollows of different stacking aren't told apart.", "search": "The learned potential PET-MAD began 18 scans and 40 guesses with the bonds half made, and refined the lowest, which it also tried at 24 other places. Another learned potential climbed from 32 copies of the lowest tops. DFT tried 2 of the lowest paths, and a lower one may exist. Moves between sites and conformers are taken to be faster than the step. One calculator jumped between all these structures, which is the likely cause of any warning on its trajectory's energy.", "known_errors": ["Against 15 barriers of small molecules on Ru, Rh, Ir and NiAl, derived from measurements (three are those of functionals that match molecular beams, one of them RPBE), the mean absolute error was 0.41 eV (46% of the mean size) in rev-vdW-DF2, 0.50 (55%) in r²SCAN+rVV10, 0.35 (39%) in optB88-vdW and 0.16 (18%) in RPBE. On average rev-vdW-DF2 put the 7 from the gas 0.56 eV (77%) too low, the 5 splittings on the surface 0.29 eV (31%) too low and the 3 recombinations 0.28 eV (22%) too high. In rev-vdW-DF2, 29 differences between them of over 0.2 eV (0.87 on average) were 58% off, and 86% had the right sign. So rev-vdW-DF2 missed our pass mark (0.2 eV and 25%, with differences under 50% off and 85% right in sign). RPBE met it. Trends between faces are barely tested. No measured case had a halogen, a precursor or a large ligand, or was on Mo or a silicide.", "In all 26 whole reactions that were checked against tabulated enthalpies (of metal halides, carbonyls and RuO₄), all four methods put the way from the gaseous precursor to the film too far uphill, by a mean 1.6 to 1.9 eV a molecule (47% to 57% of the mean size). Their spread doesn't show this error, and how it's shared among the steps is unknown.", "A random 162 steps were searched again on PET-MAD alone, about three times as hard and from another seed. In rev-vdW-DF2 its top was over 0.1 eV lower (about 14% of a typical barrier) in 24, and that much higher in 11. Only 10 of the lower ones were converged saddles that lead to the products, and those were at most 0.5 eV lower.", "As a test of the program alone, VASP made r²SCAN+rVV10 single points on the same structures for 1099 steps of smaller fragments without spin. Its barriers differed from our DFT code's by a mean 0.004 eV (0.6% of their mean size), and by at most 0.03."], "outcome": "The top is a saddle that was converged on DFT's forces, with a negative curvature along its mode. DFT relaxations from its two sides gave the structures before and after it. Those could stop at 0.05 eV/Å, so either may be a shelf and no true minimum.", "top_above_the_reactants_eV": {"rev-vdW-DF2": 0.24, "r²SCAN+rVV10": 0.16, "optB88-vdW": 0.28, "RPBE": 0.26, "range": "0.12 eV, 51% of their mean size (0.12 eV without RPBE)"}, "top_above_the_free_molecule_eV": {"rev-vdW-DF2": -2.06, "r²SCAN+rVV10": -2.28, "optB88-vdW": -2.07, "RPBE": -1.47, "range": "0.81 eV, 41% of their mean size (0.22 eV without RPBE)", "signs": "agree"}, "reaction_energy_eV": {"rev-vdW-DF2": -0.08, "r²SCAN+rVV10": -0.11, "optB88-vdW": -0.03, "RPBE": -0.18, "range": "0.15 eV, of values near zero (0.08 eV without RPBE)", "signs": "too near zero to tell"}, "rates": {"about": "By transition-state theory, at kT/h over the highest in free energy of the top and the two sides, with no tunnelling, diffusion or count of equivalent paths. Where two fragments meet, a constant is per site, and is to be multiplied by both coverages. The adsorbate's atoms vibrate harmonically on a rigid slab, with imaginary modes and those under 50 cm⁻¹ raised to that, which understates the entropy of what is loosely bound.", "°C": [200, 300, 400], "forward": {"rev-vdW-DF2_zero_point_change_to_the_top_eV": 0.0, "rev-vdW-DF2_prefactor_over_the_top_at_300_°C_per_s": "5.2e+12", "log10_rate_constant_per_s": {"rev-vdW-DF2": [10.2, 10.6, 10.9], "r²SCAN+rVV10": [11.0, 11.3, 11.5], "optB88-vdW": [9.7, 10.2, 10.6], "RPBE": [9.9, 10.4, 10.8], "range": [1.3, 1.1, 0.9], "range_without_RPBE": [1.3, 1.1, 0.9]}}, "backward": {"rev-vdW-DF2_zero_point_change_to_the_top_eV": 0.01, "rev-vdW-DF2_prefactor_over_the_top_at_300_°C_per_s": "1.1e+12", "log10_rate_constant_per_s": {"rev-vdW-DF2": [8.5, 9.1, 9.5], "r²SCAN+rVV10": [9.0, 9.5, 9.9], "optB88-vdW": [8.6, 9.2, 9.6], "RPBE": [7.1, 8.0, 8.6], "range": [1.9, 1.5, 1.3], "range_without_RPBE": [0.5, 0.4, 0.4]}}, "from_the_gas": {"about": "Of an ideal gas that is trapped at every collision, and then either leaves or takes this step, on 15 sites a nm².", "collisions_per_site_and_s_at_10_Pa": [9100.0, 8300.0, 7600.0], "log10_chance_per_collision": {"rev-vdW-DF2": [0.0, 0.0, 0.0], "r²SCAN+rVV10": [0.0, 0.0, 0.0], "optB88-vdW": [0.0, 0.0, 0.0], "RPBE": [0.0, 0.0, 0.0], "range": [0.0, 0.0, 0.0], "range_without_RPBE": [0.0, 0.0, 0.0]}}}, "in_rev-vdW-DF2": {"apart": {"AlH(CH3)Cl*": "Al to 2 Al; Cl to 1 Al; H to 1 Al", "AlH(CH3)*": "Al to 4 Al; H to 1 Al", "Cl*": "Cl to 2 Al"}, "along_the_path": {"before": {"eV_against_the_top_on_the_structures_mesh": -0.03, "parting_Al1–Cl6_Å": 2.82, "bonded": "Al to 4 Al; Cl to 1 Al; H to 1 Al"}, "top": {"eV_against_the_top_on_the_structures_mesh": 0.0, "parting_Al1–Cl6_Å": 3.18, "bonded": "Al to 4 Al; Cl to 1 Al; H to 1 Al"}, "after": {"eV_against_the_top_on_the_structures_mesh": -0.05, "parting_Al1–Cl6_Å": 3.52, "bonded": "Al to 4 Al; Cl to 2 Al; H to 1 Al"}}, "at_the_top": {"bonds_to_the_slab_Å": {"Al1–Al(s)": [2.63, 2.69, 2.74, 2.88], "Cl6–Al(s)": [2.29], "H7–Al(s)": [1.7]}, "own_bonds_Å": {"Al1–C2": 1.97, "C2–H3": 1.1, "C2–H4": 1.1, "C2–H5": 1.1, "Al1–H7": 1.81}, "bader_charge_e": -1.24, "bader_charges_e": {"Al1": 1.15, "C2": -0.7, "H3": 0.01, "H4": 0.0, "H5": 0.01, "Cl6": -0.84, "H7": -0.87}, "work_function_eV": {"clean": 3.87, "with_it": 4.18}, "largest_move_of_a_slab_atom_Å": 0.35, "wavenumbers_cm-1": "42i 54 62 84 121 130 182 207 241 501 623 649 668 1078 1161 1397 1398 1460 2947 3028 3033", "structure_Å": "Al1 0.00 0.00 1.99; C2 0.18 0.09 3.94; H3 1.20 0.39 4.23; H4 -0.04 -0.89 4.39; H5 -0.52 0.83 4.36; Cl6 1.22 2.93 2.20; H7 -0.88 -1.57 1.77; Al(s) 1.81 -0.83 0.09; Al(s) -1.50 1.13 0.07; Al(s) 1.18 1.89 0.16; Al(s) -0.87 -1.59 0.08"}}, "notes": ["No barrier was sought between the gas and its adsorbed state."], "run_times": ["a search for a fragment's poses with the learned potential PET-MAD (97 atoms): 391 s on 16 vCPUs (AMD EPYC).", "a search for a step's saddles with the learned potential PET-MAD (97 atoms): 477 s on 16 vCPUs (AMD EPYC).", "rev-vdW-DF2 search for a saddle and its ends in our DFT code, with the learned potential PET-MAD choosing the steps (97 atoms): 491 s on 16 vCPUs (Intel Xeon).", "rev-vdW-DF2 relaxation of a slab in our DFT code (90 atoms): 31 s on 16 vCPUs (AMD EPYC).", "rev-vdW-DF2 single point on a slab in our DFT code, with a search for lower electronic states, 3 runs (90 to 97 atoms): 22 to 587 s each on 16 vCPUs (AMD EPYC, Intel Xeon).", "r²SCAN+rVV10 single point on a slab in our DFT code, with a search for lower electronic states, 2 runs (90 to 97 atoms): 164 to 209 s each on 16 vCPUs (AMD EPYC, Intel Xeon).", "optB88-vdW single point on a slab in our DFT code, with a search for lower electronic states, 2 runs (90 to 97 atoms): 99 to 123 s each on 16 vCPUs (Intel Xeon).", "RPBE single point on a slab in our DFT code, with a search for lower electronic states, 2 runs (90 to 97 atoms): 48 to 205 s each on 16 vCPUs (AMD EPYC, Intel Xeon).", "searches for saddles and their ends with a learned potential, and not DFT (97 atoms): 10 s on one shared H100.", "rev-vdW-DF2 force constants of an adsorbate by finite differences in our DFT code, 2 runs (97 atoms): 363 to 365 s each on 16 vCPUs (AMD EPYC)."]}